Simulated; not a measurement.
{"subject": "A step of wet etching: the Si–O bond of Si(OH)F₂–OSiH₃, attacked in water by water, with 4 further water molecules", "context": "The cluster is a free molecule that stands for one site of SiO₂, with no lattice to hold it. The etchant is met in rinses and every aqueous bath. Clusters and etchants are crossed systematically, so this needn't be a workable etch, and one step's rate isn't a film's etch rate.", "cluster_smiles": "O[Si:1](F)(F)[O:2][SiH3]", "etchant_smiles": "[OH2:3]", "numbered_atoms": "1 is the centre, 2 leaves it, and 3 or an atom like it attacks. Protons on N, O, S and halogens are free to move, so the names are of the starting forms.", "total_charge": 0, "method": {"search": "A learned potential (OrbMol-v2), with a correction for the solvent that we fitted to DFT, searched at random for the complexes, intermediates and saddles, with protons passing directly or by way of the other molecules. It kept only paths on which the named etchant breaks the named bond, though a water may bind the centre too, and which leave the cluster's other bonds whole. So an attack by another of the molecules, on another bond or on a capping group may be faster. Most of that search ran on a quicker network that we taught to copy the potential, which then refined the lowest. All structures are closed shells, so no path by way of radicals, or of the solid's own electrons and holes, was searched.", "structures_and_vibrations": "B3LYP-D4 in PySCF, in a C-PCM continuum of water with SMD's radii (but at least 2 Å for metals), then converged the lowest candidates, followed each saddle downhill to both its ends by relaxations in short steps, and gave the vibrations, by differences of its forces. Its basis is def2-SVP on H to F, and def2-TZVP on heavier atoms without the main groups' f functions, with diffuse functions on N, chalcogens and halogens. Every structure, vibration and energy here is from DFT or beyond. ", "energies": "Final energies are single points by PySCF, in the def2-TZVPD basis with density fitting, in SMD's continuum of water at 25 °C, with SMD18's radii for Br and I and at least 2 Å for each metal. Elements past Kr have def2's scalar-relativistic core potentials, and there is no other relativity, no spin–orbit coupling and no counterpoise correction. The second continuum is C-PCM, with 1.2 times the van der Waals radii (1.32 Å for H, and at least 2.4 Å for metals) and no surface tensions. The values in a vacuum are on the same structures. There most ions with two or more negative charges don't bind their last electrons, which only the basis holds in. CCSD(T) is a composite estimate of its basis limit in a vacuum, with ωB97M-V's solvation energy added: Hartree–Fock in quadruple zeta, MP2's correlation extrapolated from triple and quadruple zeta (both by PySCF), and Psi4's DLPNO-CCSD(T) less its local MP2 in triple zeta, with its normal cut-offs, but for a tight one on pairs and looser ones on triples. The bases are jun-cc-pV(n+d)Z for H, B to F and Al to Cl, cc-pwCVnZ for the d block, and aug-cc-pwCVnZ less its highest diffuse shell for the heavier p block, with core potentials from Cu on. The d block's outer cores and the heavier p block's d shells are correlated, and other cores are frozen. On 14 small reactions of ours, the local approximation was 0.014 eV (0.6% of their mean size) from canonical CCSD(T) on average, and at most 0.04 eV (3%), and bound every complex a little too weakly.", "charges_and_bond_orders": "Charges, Wiberg's bond orders (both in intrinsic atomic orbitals) and frontier levels are ωB97M-V's in SMD. Atoms are numbered by their lines in that point's own structure, and angles are in degrees.", "free_energies": "A free energy adds to each method's energy the zero-point and thermal terms of a rigid rotor and harmonic oscillator, with Grimme's free-rotor entropy for soft modes, at 1 mol/L. Each state is the lowest arrangement that was found for it, with no symmetry number or entropy of conformers, so values are for one bond. Changes of conformer and of hydrogen bonds, the moves of protons away from an intermediate's centre or within the reactants' and products' complexes, and a metal's uptake of water are all taken to be fast.", "barriers_and_rates": "The barrier is the largest rise in free energy along the path, from the separate reactants, their complex, or any intermediate that is reached before that rise's top. B3LYP-D4, with estimated thermal terms, judges which minima off the path are so reached. But where such a minimum seemed deep enough to raise the barrier, and its way in lay within about 30 kJ/mol of that top, ωB97M-V at 25 °C settles it for all methods. Every method's barrier is along the path that is lowest by ωB97M-V, which needn't be its own lowest. Rates are Eyring's, with no tunnelling or recrossing. The continuum is that of pure water at 25 °C at every temperature, which is a rough stand-in for a hot or concentrated bath, and its own entropy is counted in the energy. Bringing molecules together costs a gas's entropy here, so a barrier from the separate reactants probably grows too fast with temperature, by roughly 15 kJ/mol in 100 K, and these rates give no reliable activation energy."}, "known_errors": "These calculations missed their check against measurements, in every method. On 31 measured rates of molecules in water, ωB97M-V's barriers are 13 kJ/mol (17%) off on average, which is over a hundredfold in rate. It orders 49 of 53 clearly different pairs of molecules' rates rightly, but its differences are about as far off as the measured ones are large. Against 19 etch rates of Si, Ge and their compounds, each taken as one site's barrier, it's 27 kJ/mol (30%) off, and orders only 16 of 21 clear pairs rightly, so it doesn't predict selectivities. Its 22 activation energies are 30 kJ/mol (51%) too low on average. No molecule tested an oxidation, fluoride's attack on Si, or any bond of Si or Ge but Si–O, and nothing tested HfO₂, ZrO₂, a low-k film or any III–V compound but AlN. For Si–O bonds, ωB97M-V's barriers are 13 kJ/mol (19%) too high on average for four methylsiloxanes with H₃O⁺ and OH⁻, but 30 (30%) too low against six etch rates of silica. In our own tests, three new searches in place of the one, with an earlier and less thorough way of following them up, moved 102 barriers by 4 kJ/mol (6%) on average, 13 of them by over 10, and by at most 26. Converging and vibrating the structures again in a triple-zeta basis on every atom moved 21 smaller cases' barriers by 1.2 kJ/mol (1.4%) on average, and by at most 4. The forces leave out the grid's response. Adding it, on a finer grid, moved 34 structures' free energies by 0.3 kJ/mol on average (0.4% of a typical barrier), and by at most 3.", "separate_reactants": {"about": "The zero of every level is the cluster alone at 1 mol/L, and the etchant together with its waters at 11.1 mol/L, which is pure water's 55.3 shared among such clusters, each in the continuum.", "cluster": {"centre": "Si2", "centre's_charge": 2.09, "centre's_neighbours": [{"atoms": "Si2–O5", "group": "O(Si), which leaves", "length_ang": 1.585, "bond_order": 0.78, "charge": -1.02, "hydrogen_bonds_accepted": 0}, {"atoms": "Si2–O1", "group": "OH", "length_ang": 1.609, "bond_order": 0.79, "charge": -0.91, "hydrogen_bonds_accepted": 0, "angle_from_the_leaving_atom": 111}, {"atoms": "Si2–F3", "group": "F", "length_ang": 1.598, "bond_order": 0.64, "charge": -0.58, "hydrogen_bonds_accepted": 0, "angle_from_the_leaving_atom": 110}, {"atoms": "Si2–F4", "group": "F", "length_ang": 1.598, "bond_order": 0.64, "charge": -0.58, "hydrogen_bonds_accepted": 0, "angle_from_the_leaving_atom": 110}], "highest_filled_eV": -11.554, "lowest_empty_eV": 0.622, "imaginary_modes_counted_as_real_per_cm": ["61i"]}, "etchant_with_its_waters": {"molecules": "5 H₂O", "highest_filled_eV": -11.423, "imaginary_modes_counted_as_real_per_cm": ["6i"]}}, "mechanism": "associative: the centre takes a new group, and the bond breaks afterwards", "lowest_path_found": [{"point": "the reactants' complex", "molecules": "Si₂H₄O₂F₂ + 5 H₂O", "free_energy_at_25_C_kJ_per_mol": {"ωB97M-V": 19.2, "PBE0-D3(BJ)": 15.4, "r²SCAN-D4": 11.0, "LC-ωPBE-D3(BJ)": 20.5, "CCSD(T)": 23.3, "ωB97M-V in C-PCM": 22.3}, "energy_without_thermal_terms_by_ωB97M-V_kJ_per_mol": -39.0, "centre": "Si2", "centre's_charge": 2.06, "centre's_neighbours": [{"atoms": "Si2–O5", "group": "O(Si), which leaves", "length_ang": 1.592, "bond_order": 0.77, "charge": -1.02, "hydrogen_bonds_accepted": 0}, {"atoms": "Si2–O1", "group": "OH", "length_ang": 1.599, "bond_order": 0.82, "charge": -0.93, "hydrogen_bonds_accepted": 1, "angle_from_the_leaving_atom": 116}, {"atoms": "Si2–F3", "group": "F", "length_ang": 1.602, "bond_order": 0.64, "charge": -0.58, "hydrogen_bonds_accepted": 0, "angle_from_the_leaving_atom": 110}, {"atoms": "Si2–F4", "group": "F", "length_ang": 1.601, "bond_order": 0.64, "charge": -0.58, "hydrogen_bonds_accepted": 0, "angle_from_the_leaving_atom": 109}]}, {"point": "saddle 1", "what": "Between the two ends of its descents, Si2–O8 forms.", "unstable_mode_per_cm": "123i", "that_mode_mostly_changes": ["Si2–O8"], "free_energy_at_25_C_kJ_per_mol": {"ωB97M-V": 31.0, "PBE0-D3(BJ)": 34.9, "r²SCAN-D4": 27.5, "LC-ωPBE-D3(BJ)": 35.0, "CCSD(T)": 39.8, "ωB97M-V in C-PCM": 35.9}, "energy_without_thermal_terms_by_ωB97M-V_kJ_per_mol": -33.3, "centre": "Si2", "centre's_charge": 2.0, "centre's_neighbours": [{"atoms": "Si2–O5", "group": "O(Si), which leaves", "length_ang": 1.62, "bond_order": 0.72, "charge": -1.02, "hydrogen_bonds_accepted": 0}, {"atoms": "Si2–O1", "group": "OH", "length_ang": 1.626, "bond_order": 0.78, "charge": -0.9, "hydrogen_bonds_accepted": 1, "angle_from_the_leaving_atom": 121}, {"atoms": "Si2–F3", "group": "F", "length_ang": 1.616, "bond_order": 0.62, "charge": -0.59, "hydrogen_bonds_accepted": 0, "angle_from_the_leaving_atom": 117}, {"atoms": "Si2–F4", "group": "F", "length_ang": 1.646, "bond_order": 0.57, "charge": -0.62, "hydrogen_bonds_accepted": 0, "angle_from_the_leaving_atom": 98}, {"atoms": "Si2–O8", "group": "OH₂", "length_ang": 2.189, "bond_order": 0.25, "charge": -0.72, "hydrogen_bonds_accepted": 0, "angle_from_the_leaving_atom": 83}]}, {"point": "intermediate 1", "what": "an adduct", "molecules": "Si₂H₆O₃F₂ + 4 H₂O", "free_energy_at_25_C_kJ_per_mol": {"ωB97M-V": 20.6, "PBE0-D3(BJ)": 22.0, "r²SCAN-D4": 15.3, "LC-ωPBE-D3(BJ)": 21.5, "CCSD(T)": 28.8, "ωB97M-V in C-PCM": 26.6}, "energy_without_thermal_terms_by_ωB97M-V_kJ_per_mol": -43.3, "centre": "Si2", "centre's_charge": 1.98, "centre's_neighbours": [{"atoms": "Si2–O5", "group": "O(Si), which leaves", "length_ang": 1.645, "bond_order": 0.69, "charge": -1.03, "hydrogen_bonds_accepted": 0}, {"atoms": "Si2–O1", "group": "OH", "length_ang": 1.664, "bond_order": 0.7, "charge": -0.89, "hydrogen_bonds_accepted": 1, "angle_from_the_leaving_atom": 122}, {"atoms": "Si2–F3", "group": "F", "length_ang": 1.631, "bond_order": 0.6, "charge": -0.6, "hydrogen_bonds_accepted": 0, "angle_from_the_leaving_atom": 120}, {"atoms": "Si2–F4", "group": "F", "length_ang": 1.695, "bond_order": 0.53, "charge": -0.63, "hydrogen_bonds_accepted": 0, "angle_from_the_leaving_atom": 94}, {"atoms": "Si2–O8", "group": "OH₂", "length_ang": 1.851, "bond_order": 0.43, "charge": -0.72, "hydrogen_bonds_accepted": 0, "angle_from_the_leaving_atom": 87}]}, {"point": "saddle 2", "what": "Between the two ends of its descents, H22 moves from O10 to O9.", "unstable_mode_per_cm": "480i", "that_mode_mostly_changes": ["O10–H22", "O9–H22"], "free_energy_at_25_C_kJ_per_mol": {"ωB97M-V": 28.9, "PBE0-D3(BJ)": 27.7, "r²SCAN-D4": 15.9, "LC-ωPBE-D3(BJ)": 27.0, "CCSD(T)": 43.5, "ωB97M-V in C-PCM": 40.7}, "energy_without_thermal_terms_by_ωB97M-V_kJ_per_mol": -34.0, "centre": "Si2", "centre's_charge": 1.96, "centre's_neighbours": [{"atoms": "Si2–O5", "group": "O(Si), which leaves", "length_ang": 1.678, "bond_order": 0.65, "charge": -1.01, "hydrogen_bonds_accepted": 1}, {"atoms": "Si2–O1", "group": "OH", "length_ang": 1.666, "bond_order": 0.73, "charge": -0.91, "hydrogen_bonds_accepted": 0, "angle_from_the_leaving_atom": 122}, {"atoms": "Si2–F3", "group": "F", "length_ang": 1.706, "bond_order": 0.5, "charge": -0.65, "hydrogen_bonds_accepted": 0, "angle_from_the_leaving_atom": 91}, {"atoms": "Si2–F4", "group": "F", "length_ang": 1.706, "bond_order": 0.48, "charge": -0.64, "hydrogen_bonds_accepted": 0, "angle_from_the_leaving_atom": 92}, {"atoms": "Si2–O10", "group": "OH", "length_ang": 1.712, "bond_order": 0.6, "charge": -0.8, "hydrogen_bonds_accepted": 1, "angle_from_the_leaving_atom": 114}], "other_changing_bonds": [{"atoms": "O9–H22", "length_ang": 1.176, "bond_order": 0.45}, {"atoms": "O10–H22", "length_ang": 1.242, "bond_order": 0.38}]}, {"point": "intermediate 2", "what": "an adduct", "molecules": "Si₂H₅O₃F₂⁻ + H₃O⁺ + 3 H₂O", "free_energy_at_25_C_kJ_per_mol": {"ωB97M-V": 21.2, "PBE0-D3(BJ)": 18.9, "r²SCAN-D4": 9.5, "LC-ωPBE-D3(BJ)": 20.5, "CCSD(T)": 33.9, "ωB97M-V in C-PCM": 32.8}, "energy_without_thermal_terms_by_ωB97M-V_kJ_per_mol": -48.0, "centre": "Si2", "centre's_charge": 1.95, "centre's_neighbours": [{"atoms": "Si2–O5", "group": "O(Si), which leaves", "length_ang": 1.662, "bond_order": 0.68, "charge": -1.03, "hydrogen_bonds_accepted": 0}, {"atoms": "Si2–O1", "group": "OH", "length_ang": 1.682, "bond_order": 0.68, "charge": -0.88, "hydrogen_bonds_accepted": 1, "angle_from_the_leaving_atom": 120}, {"atoms": "Si2–F3", "group": "F", "length_ang": 1.714, "bond_order": 0.5, "charge": -0.66, "hydrogen_bonds_accepted": 0, "angle_from_the_leaving_atom": 91}, {"atoms": "Si2–F4", "group": "F", "length_ang": 1.731, "bond_order": 0.45, "charge": -0.62, "hydrogen_bonds_accepted": 1, "angle_from_the_leaving_atom": 91}, {"atoms": "Si2–O10", "group": "OH", "length_ang": 1.683, "bond_order": 0.68, "charge": -0.88, "hydrogen_bonds_accepted": 1, "angle_from_the_leaving_atom": 119}]}, {"point": "saddle 3", "what": "Between the two ends of its descents, H23 moves from O10 to O5.", "unstable_mode_per_cm": "495i", "that_mode_mostly_changes": ["O5–H23", "O10–H23"], "free_energy_at_25_C_kJ_per_mol": {"ωB97M-V": 43.7, "PBE0-D3(BJ)": 42.4, "r²SCAN-D4": 31.8, "LC-ωPBE-D3(BJ)": 42.3, "CCSD(T)": 57.0, "ωB97M-V in C-PCM": 55.0}, "energy_without_thermal_terms_by_ωB97M-V_kJ_per_mol": -19.2, "centre": "Si2", "centre's_charge": 1.96, "centre's_neighbours": [{"atoms": "Si2–O5", "group": "O(Si), which leaves", "length_ang": 1.839, "bond_order": 0.44, "charge": -0.92, "hydrogen_bonds_accepted": 1}, {"atoms": "Si2–O1", "group": "OH", "length_ang": 1.657, "bond_order": 0.71, "charge": -0.9, "hydrogen_bonds_accepted": 1, "angle_from_the_leaving_atom": 92}, {"atoms": "Si2–F3", "group": "F", "length_ang": 1.646, "bond_order": 0.57, "charge": -0.59, "hydrogen_bonds_accepted": 0, "angle_from_the_leaving_atom": 87}, {"atoms": "Si2–F4", "group": "F", "length_ang": 1.694, "bond_order": 0.52, "charge": -0.64, "hydrogen_bonds_accepted": 0, "angle_from_the_leaving_atom": 176}, {"atoms": "Si2–O11", "group": "OH", "length_ang": 1.663, "bond_order": 0.72, "charge": -0.92, "hydrogen_bonds_accepted": 0, "angle_from_the_leaving_atom": 87}], "other_changing_bonds": [{"atoms": "O5–H23", "length_ang": 1.227, "bond_order": 0.39}, {"atoms": "O10–H23", "length_ang": 1.188, "bond_order": 0.44}]}, {"point": "intermediate 3", "what": "an adduct", "molecules": "Si₂H₆O₃F₂ + 4 H₂O", "free_energy_at_25_C_kJ_per_mol": {"ωB97M-V": 40.2, "PBE0-D3(BJ)": 41.8, "r²SCAN-D4": 33.7, "LC-ωPBE-D3(BJ)": 40.6, "CCSD(T)": 50.6, "ωB97M-V in C-PCM": 46.3}, "energy_without_thermal_terms_by_ωB97M-V_kJ_per_mol": -22.7, "centre": "Si2", "centre's_charge": 1.97, "centre's_neighbours": [{"atoms": "Si2–O5", "group": "OH(Si), which leaves", "length_ang": 1.895, "bond_order": 0.39, "charge": -0.87, "hydrogen_bonds_accepted": 0}, {"atoms": "Si2–O1", "group": "OH", "length_ang": 1.655, "bond_order": 0.72, "charge": -0.9, "hydrogen_bonds_accepted": 0, "angle_from_the_leaving_atom": 84}, {"atoms": "Si2–F3", "group": "F", "length_ang": 1.679, "bond_order": 0.54, "charge": -0.64, "hydrogen_bonds_accepted": 0, "angle_from_the_leaving_atom": 177}, {"atoms": "Si2–F4", "group": "F", "length_ang": 1.633, "bond_order": 0.59, "charge": -0.6, "hydrogen_bonds_accepted": 0, "angle_from_the_leaving_atom": 86}, {"atoms": "Si2–O10", "group": "OH", "length_ang": 1.651, "bond_order": 0.72, "charge": -0.9, "hydrogen_bonds_accepted": 1, "angle_from_the_leaving_atom": 91}]}, {"point": "saddle 4", "what": "Between the two ends of its descents, Si2–O5 breaks.", "unstable_mode_per_cm": "128i", "that_mode_mostly_changes": ["Si2–O5"], "free_energy_at_25_C_kJ_per_mol": {"ωB97M-V": 39.0, "PBE0-D3(BJ)": 42.7, "r²SCAN-D4": 33.9, "LC-ωPBE-D3(BJ)": 43.6, "CCSD(T)": 48.1, "ωB97M-V in C-PCM": 44.5}, "energy_without_thermal_terms_by_ωB97M-V_kJ_per_mol": -24.0, "note": "By ωB97M-V, with the thermal terms, it lies under a neighbouring minimum, and so is no barrier from that side.", "centre": "Si2", "centre's_charge": 1.99, "centre's_neighbours": [{"atoms": "Si2–O5", "group": "OH(Si), which leaves", "length_ang": 2.174, "bond_order": 0.25, "charge": -0.87, "hydrogen_bonds_accepted": 0}, {"atoms": "Si2–O1", "group": "OH", "length_ang": 1.627, "bond_order": 0.76, "charge": -0.9, "hydrogen_bonds_accepted": 1, "angle_from_the_leaving_atom": 86}, {"atoms": "Si2–F3", "group": "F", "length_ang": 1.62, "bond_order": 0.6, "charge": -0.58, "hydrogen_bonds_accepted": 0, "angle_from_the_leaving_atom": 81}, {"atoms": "Si2–F4", "group": "F", "length_ang": 1.641, "bond_order": 0.57, "charge": -0.62, "hydrogen_bonds_accepted": 0, "angle_from_the_leaving_atom": 176}, {"atoms": "Si2–O11", "group": "OH", "length_ang": 1.636, "bond_order": 0.76, "charge": -0.91, "hydrogen_bonds_accepted": 0, "angle_from_the_leaving_atom": 85}]}, {"point": "the products' complex", "molecules": "SiH₂O₂F₂ + SiH₄O + 4 H₂O", "free_energy_at_25_C_kJ_per_mol": {"ωB97M-V": 20.9, "PBE0-D3(BJ)": 13.5, "r²SCAN-D4": 10.7, "LC-ωPBE-D3(BJ)": 20.6, "CCSD(T)": 26.6, "ωB97M-V in C-PCM": 24.1}, "energy_without_thermal_terms_by_ωB97M-V_kJ_per_mol": -37.9, "centre": "Si2", "centre's_charge": 2.05, "centre's_neighbours": [{"atoms": "Si2–O5", "group": "OH(Si), which leaves", "length_ang": 3.576, "bond_order": 0, "charge": -0.89, "hydrogen_bonds_accepted": 1}, {"atoms": "Si2–O1", "group": "OH", "length_ang": 1.598, "bond_order": 0.84, "charge": -0.94, "hydrogen_bonds_accepted": 0}, {"atoms": "Si2–F3", "group": "F", "length_ang": 1.602, "bond_order": 0.63, "charge": -0.58, "hydrogen_bonds_accepted": 0}, {"atoms": "Si2–F4", "group": "F", "length_ang": 1.602, "bond_order": 0.63, "charge": -0.58, "hydrogen_bonds_accepted": 0}, {"atoms": "Si2–O11", "group": "OH", "length_ang": 1.612, "bond_order": 0.79, "charge": -0.91, "hydrogen_bonds_accepted": 1}]}], "barrier": {"at_25_C_kJ_per_mol": {"ωB97M-V": 43.7, "PBE0-D3(BJ)": 42.7, "r²SCAN-D4": 33.9, "LC-ωPBE-D3(BJ)": 43.6, "CCSD(T)": 57.0, "ωB97M-V in C-PCM": 55.0}, "range_over_the_methods_kJ_per_mol": 23.1, "that_range_as_percent_of_ωB97M-V's_barrier": 53, "by_ωB97M-V_it_runs": "from the separate reactants to saddle 3", "its_parts_by_ωB97M-V_kJ_per_mol": {"energy_in_a_vacuum": 22.3, "the_continuum": -41.5, "zero_point_energy": 5.9, "thermal_enthalpy": -6.1, "minus_T_times_entropy": 63.2}, "the_same_rise_by_the_structures'_B3LYP-D4_kJ_per_mol": 45.2}, "rates": [{"celsius": 25, "barrier_by_ωB97M-V_kJ_per_mol": 43.7, "log10_of_the_rate_per_second_in_pure_water": {"ωB97M-V": 5.1, "PBE0-D3(BJ)": 5.3, "r²SCAN-D4": 6.9, "LC-ωPBE-D3(BJ)": 5.2, "CCSD(T)": 2.8, "ωB97M-V in C-PCM": 3.2}}, {"celsius": 80, "barrier_by_ωB97M-V_kJ_per_mol": 55.2, "log10_of_the_rate_per_second_in_pure_water": {"ωB97M-V": 4.7, "PBE0-D3(BJ)": 4.9, "r²SCAN-D4": 6.3, "LC-ωPBE-D3(BJ)": 4.9, "CCSD(T)": 2.7, "ωB97M-V in C-PCM": 3.0}}, {"celsius": 160, "barrier_by_ωB97M-V_kJ_per_mol": 71.8, "log10_of_the_rate_per_second_in_pure_water": {"ωB97M-V": 4.3, "PBE0-D3(BJ)": 4.5, "r²SCAN-D4": 5.7, "LC-ωPBE-D3(BJ)": 4.5, "CCSD(T)": 2.7, "ωB97M-V in C-PCM": 2.9}}], "net_reaction": {"about": "That bond's reaction with the neutral reagent, between separate molecules in the continuum with no explicit water, each at 1 mol/L but for water, which is pure. Against eight measured equilibria, ωB97M-V's net reactions are 28 kJ/mol (109%) too favourable for the four in which HF replaces a borate's OH, and 6 (47%) off on average for the rest.", "smiles": "O + O[Si](F)(F)O[SiH3] >> O[SiH3] + O[Si](O)(F)F", "free_energy_at_25_C_kJ_per_mol": {"ωB97M-V": 1.2, "PBE0-D3(BJ)": 1.5, "r²SCAN-D4": 0.1, "LC-ωPBE-D3(BJ)": 3.1, "CCSD(T)": 3.9, "ωB97M-V in C-PCM": 1.9}, "energy_without_thermal_terms_by_ωB97M-V_kJ_per_mol": 16.8}, "other_saddles_or_held_points": {"about": "These are the structures' own B3LYP-D4 energies, with no thermal terms, above the reactants' complex. None is on the paths above.", "list": [{"between": ["the products' complex", "intermediate 2"], "is_a_saddle": true, "energy_kJ_per_mol": 41.5, "changing_bonds_ang": ["Si–O 1.88", "O–H 1.24", "O–H 1.18"]}]}, "starts_in_the_search": 10007, "series": ["Si–OSiH₃, with OH or F on the centre, in which what changes is the number of F groups on the centre", "Si(OH)F₂–OSiH₃ with each etchant"], "structures_ang": {"the separate cluster": ["O -1.799 0.250 1.042", "Si -0.204 0.268 1.256", "F 0.288 1.692 1.790", "F 0.234 -0.749 2.408", "O 0.548 -0.094 -0.092", "Si 0.784 -0.392 -1.704", "H -2.414 0.453 1.764", "H -0.520 -0.711 -2.328", "H 1.712 -1.537 -1.819", "H 1.371 0.819 -2.318"], "the reactants' complex": ["O -0.229 -1.658 0.624", "Si 0.963 -2.046 -0.369", "F 1.554 -3.480 0.033", "F 0.373 -2.286 -1.837", "O 2.149 -0.988 -0.466", "Si 3.440 -0.069 0.009", "O -2.957 0.886 1.748", "O -0.859 0.942 -2.051", "O 0.700 2.068 -0.101", "O -0.221 0.515 1.931", "O -2.565 -0.644 -0.534", "H -0.196 -0.788 1.189", "H 3.154 0.542 1.324", "H 4.624 -0.953 0.110", "H 3.666 0.967 -1.019", "H -3.216 1.791 1.514", "H -2.976 0.386 0.900", "H -0.382 0.363 -2.665", "H -1.506 0.354 -1.596", "H 0.435 2.999 -0.056", "H 0.164 1.684 -0.840", "H -1.186 0.726 1.971", "H 0.142 1.149 1.258", "H -1.860 -1.210 -0.151", "H -3.211 -1.251 -0.927"], "saddle 1": ["O -0.927 1.604 -0.538", "Si -1.176 0.374 -1.572", "F -2.700 -0.011 -1.945", "F -0.895 1.240 -2.943", "O -0.047 -0.766 -1.799", "Si 0.344 -2.364 -1.689", "O 0.197 -0.709 2.041", "O -1.702 -0.859 0.158", "O -1.154 1.674 2.116", "O 2.451 -0.080 0.712", "O 1.763 2.351 -0.356", "H -1.095 1.552 0.444", "H -0.808 -3.194 -2.113", "H 1.490 -2.596 -2.597", "H 0.730 -2.715 -0.305", "H 1.070 -0.520 1.599", "H 0.353 -1.429 2.670", "H -2.546 -0.634 0.581", "H -1.023 -0.872 0.888", "H -0.688 0.831 2.322", "H -2.051 1.561 2.467", "H 3.228 0.048 1.277", "H 2.272 0.809 0.313", "H 0.801 2.197 -0.485", "H 2.114 2.511 -1.245"], "intermediate 1": ["O -0.316 1.409 -0.797", "Si -1.267 0.098 -1.177", "F -2.832 0.146 -0.720", "F -1.671 0.711 -2.704", "O -0.620 -1.287 -1.785", "Si -0.257 -1.896 -3.275", "O 1.495 -1.650 0.859", "O -0.927 -0.591 0.507", "O -1.422 0.852 2.591", "O 1.024 1.880 3.108", "O 2.025 1.132 0.686", "H -0.248 2.073 -1.500", "H -1.490 -2.134 -4.062", "H 0.634 -0.973 -4.018", "H 0.442 -3.183 -3.055", "H 1.635 -2.138 1.686", "H 1.783 -2.251 0.152", "H -1.133 -0.011 1.320", "H -0.035 -1.020 0.644", "H -0.565 1.303 2.822", "H -2.044 1.568 2.387", "H 1.454 1.663 2.239", "H 1.072 2.845 3.184", "H 1.227 1.297 0.135", "H 2.034 0.157 0.773"], "saddle 2": ["O -2.690 -0.739 2.181", "Si -1.438 -0.351 1.153", "F -1.717 1.318 1.368", "F -1.209 -2.015 0.860", "O 0.142 -0.176 1.690", "Si 1.304 -1.301 2.051", "O 1.942 -0.139 -1.872", "O 1.241 1.778 -0.034", "O -0.294 -1.413 -2.091", "O -1.638 -0.147 -0.535", "O -1.083 2.284 -1.480", "H -3.125 0.034 2.568", "H 2.457 -0.545 2.594", "H 0.819 -2.256 3.075", "H 1.741 -2.039 0.843", "H 2.203 0.298 -2.698", "H 1.768 0.594 -1.230", "H -0.202 2.278 -1.042", "H 1.877 2.400 0.349", "H 0.616 -0.949 -2.039", "H -0.163 -2.330 -1.794", "H -0.982 -0.851 -1.320", "H -1.570 0.791 -0.880", "H -0.894 2.230 -2.430", "H 0.894 1.247 0.715"], "intermediate 2": ["O 0.847 -1.279 -1.353", "Si 1.434 -0.864 0.168", "F 3.039 -1.209 -0.323", "F -0.192 -0.473 0.618", "O 1.519 -2.021 1.358", "Si 0.476 -2.581 2.502", "O -1.724 1.996 -1.276", "O -1.091 -0.005 -2.722", "O -2.560 0.783 0.845", "O 1.852 0.727 0.526", "O 0.506 2.883 -0.416", "H 1.536 -1.576 -1.965", "H -0.740 -3.170 1.889", "H 0.075 -1.508 3.446", "H 1.191 -3.638 3.257", "H -1.498 1.192 -1.888", "H -1.724 0.277 0.943", "H -1.832 -0.619 -2.844", "H -0.404 -0.511 -2.209", "H 1.065 3.267 -1.110", "H -2.621 1.340 1.636", "H -0.819 2.390 -0.969", "H 2.795 0.909 0.398", "H -2.140 1.592 -0.436", "H 1.009 2.098 -0.072"], "saddle 3": ["O 1.364 0.346 -0.875", "Si 1.712 0.452 0.741", "F 2.846 -0.574 1.351", "F 2.915 1.605 0.440", "O 0.468 -0.838 1.156", "Si 0.732 -2.420 1.624", "O -0.480 -1.316 -2.013", "O -0.124 2.483 -1.788", "O -2.181 0.793 -1.362", "O -1.825 -0.090 1.054", "O 0.879 1.469 1.760", "H 0.724 -0.345 -1.173", "H 1.586 -3.114 0.635", "H -0.607 -3.054 1.664", "H 1.350 -2.482 2.967", "H -0.740 -2.144 -1.581", "H 1.257 2.359 1.812", "H 0.067 2.694 -2.714", "H -1.525 1.510 -1.580", "H -2.011 0.304 0.137", "H -3.052 1.104 -1.652", "H -1.956 0.623 1.702", "H -0.694 -0.448 1.107", "H 0.531 1.788 -1.538", "H -1.236 -0.706 -1.873"], "intermediate 3": ["O -2.837 0.880 0.671", "Si -1.193 1.066 0.728", "F -1.260 2.699 1.111", "F -0.398 0.725 2.113", "O -1.158 -0.798 0.387", "Si -2.458 -1.832 0.091", "O 0.673 -0.574 -2.366", "O 2.834 -0.112 1.405", "O 2.325 2.191 0.011", "O -0.245 1.348 -0.594", "O 1.117 -1.722 0.102", "H -3.358 1.682 0.825", "H -3.207 -1.391 -1.103", "H -1.825 -3.145 -0.169", "H -3.332 -1.921 1.277", "H 2.725 0.755 0.938", "H 0.031 -1.054 -2.913", "H 1.208 -1.459 -0.840", "H 3.764 -0.354 1.284", "H 1.320 -0.214 -2.993", "H 2.292 2.998 0.547", "H 1.387 2.003 -0.228", "H -0.013 0.611 -1.204", "H 1.779 -1.162 0.597", "H -0.170 -1.220 0.324"], "saddle 4": ["O 1.341 0.399 -0.824", "Si 1.893 0.840 0.642", "F 2.926 -0.184 1.354", "F 3.031 1.896 0.111", "O 0.469 -0.589 1.453", "Si 0.796 -2.151 1.961", "O -0.351 -1.587 -1.399", "O -0.290 2.208 -2.185", "O -2.240 0.406 -1.598", "O -1.995 0.062 1.084", "O 1.121 1.916 1.602", "H 0.734 -0.383 -0.948", "H 1.633 -2.841 0.956", "H -0.503 -2.845 2.113", "H 1.503 -2.104 3.260", "H -0.108 -1.973 -2.254", "H 0.401 1.581 2.156", "H 0.398 1.636 -1.777", "H -3.079 0.512 -2.069", "H -2.207 0.884 1.552", "H -1.640 1.132 -1.909", "H -2.159 0.251 0.125", "H -0.508 -0.338 1.296", "H -0.034 2.289 -3.116", "H -1.131 -1.016 -1.587"], "the products' complex": ["O 2.310 -0.638 -0.783", "Si 2.451 0.832 -0.174", "F 3.773 0.836 0.730", "F 2.761 1.933 -1.296", "O -0.218 -0.499 1.798", "Si 0.512 -1.937 2.199", "O 0.085 -1.474 -1.824", "O -0.781 2.816 -0.773", "O -1.808 0.493 -1.706", "O -2.582 -0.598 0.665", "O 1.182 1.385 0.652", "H 1.438 -0.960 -1.191", "H 0.371 -2.921 1.098", "H -0.084 -2.503 3.434", "H 1.940 -1.620 2.425", "H -0.275 -2.185 -1.271", "H 0.610 0.708 1.131", "H -0.346 3.390 -1.422", "H -2.412 0.627 -2.452", "H -3.249 -0.043 1.096", "H -1.457 1.391 -1.462", "H -2.421 -0.182 -0.219", "H -1.145 -0.522 1.401", "H -0.049 2.431 -0.244", "H -0.604 -0.763 -1.812"]}, "run_times": ["search by a learned potential (OrbMol-v2) plus a model of solvation (25 atoms): 840 s on 32 vCPUs (AMD EPYC).", "convergence of saddles, with the descents to their ends, by B3LYP-D4 in C-PCM water, in PySCF, 5 runs (25 atoms): 560 to 741 s each on 8 vCPUs (AMD EPYC, Intel Xeon).", "relaxation of the lowest candidates by B3LYP-D4 in C-PCM water, in PySCF, 6 runs (25 atoms): 83 to 571 s each on 8 vCPUs (AMD EPYC, Intel Xeon).", "vibrations by B3LYP-D4 in C-PCM water, in PySCF, 9 runs (25 atoms): 565 to 821 s each on 16 vCPUs (AMD EPYC, Intel Xeon).", "def2-TZVPD single points in PySCF, in four functionals in SMD water, and in ωB97M-V also in C-PCM and a vacuum, 15 runs (3 to 25 atoms): 18 to 1,066 s each on 4 vCPUs (AMD EPYC, Intel Xeon).", "search by a learned potential (OrbMol-v2) plus a model of solvation, 4 runs (3 to 10 atoms): 10 to 237 s each on 4 vCPUs (AMD EPYC, Intel Xeon).", "relaxation of the lowest candidates by B3LYP-D4 in C-PCM water, in PySCF, 5 runs (3 to 15 atoms): 17 to 294 s each on 4 vCPUs (AMD EPYC).", "vibrations by B3LYP-D4 in C-PCM water, in PySCF, 5 runs (3 to 15 atoms): 7 to 242 s each on 4 vCPUs (AMD EPYC, Intel Xeon).", "search by a learned potential (OrbMol-v2) plus a model of solvation (15 atoms): 538 s on 16 vCPUs (AMD EPYC)."]}